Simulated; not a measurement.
{"material": "A monolayer of AlInSeTe₂ (Te–Al–Se–In–Te from the bottom), of α-In₂Se₃'s type", "series": ["Monolayers of α-In₂Se₃'s type, with X–Al–Se–In–X from the bottom: the element X changes", "Monolayers of α-In₂Se₃'s type, with Te–X–Se–In–Te from the bottom: the element X changes", "Monolayers of α-In₂Se₃'s type, with Te–Al–X–In–Te from the bottom: the element X changes", "Monolayers of α-In₂Se₃'s type, with Te–Al–Se–X–Te from the bottom: the element X changes"], "method": "Plane-wave PAW DFT in VASP, with static nuclei and a dipole correction, for a free-standing layer. It's relaxed in r²SCAN+rVV10 at 500 eV and 9×9 k-points, and everything is relaxed again in each of r²SCAN, PBEsol and LDA. In PBEsol and LDA, in which some of its forms have small gaps, the energies of its path and forms are instead from single points on those structures, with 18×18 k-points. The polar form's lattice is relaxed. HSE06 gives single points on the r²SCAN+rVV10 structures, at 350 eV and 6×6 k-points. Levels are generalised Kohn–Sham ones, on the mesh and the lines of symmetry, or for HSE06 on its mesh and at the main method's edges and valleys. Spin–orbit coupling is left out unless it's named, and starts with spin were tried in r²SCAN+rVV10. The layer's type of structure is assumed, and it may never have been made in that form. The polar form is tested by shaking it and relaxing it again without symmetry, in one cell. A reversal is the same in every cell, on the polar form's lattice. Its path is a climbing-image elastic band without symmetry, by way of the lowest of several forms that lie midway between the polarities. Any other of those that lies under that band's top gets a band too, and the lowest top, to within 1%, is the barrier. It's tested for a lower way beside it, by its curvatures or, if it's a midway form, by a shake. HSE06's barrier is only the highest of its energies at the summits and wells of r²SCAN+rVV10's path, and not its own saddle's. Real layers switch by nuclei and moving walls, so the barrier gives no coercive field or Curie temperature. The FFT grids are set by hand, so that compared runs share them, and VASP warns wherever one is under its accurate size.", "definitions": "The cell is hexagonal, with 5 atoms. In the polar form the planes are stacked as AbBcA from the bottom, so that the lower metal is fourfold and the upper one sixfold, and reversal swaps those. The polar shift is the middle anion's height over the metals' mean. A metal counts as sixfold if its second distance to that anion is under 1.38 times its first, unless both metals' are over 1.3 times and they have slid over 0.3 of the lattice constant from the stacking AbCaB. The potential's step is the electrostatic potential in the vacuum above less that below, and so is positive where the dipole points up. An electron's vacuum level is that much higher below than above. The polarisation is the dipole per area, which is ε₀ times the step. The barrier is the top of the path over the polar form, with that form's lattice held.", "known_errors": ["Against measurements, r²SCAN+rVV10's mean absolute error, as a share of their mean, is 0.4% for lattice constants (16 values; 8% in changes between like cases, with 15 of 16 the right way; mark met); 21% for polar displacements in the types of NbOI₂ and CuInP₂S₆ (8 values, mostly too low; 33% in changes between like cases, with 5 of 5 the right way; mark missed); 5% for the metals' pairing in NbOI₂'s type (3 values, mostly too high; 16% in changes between like cases, with 3 of 3 the right way; mark met); and it's right on whether one cell is polar, antipolar or centred for 17 of 17 compounds (mark met). The marks are our own, and were set beforehand. Nearly all those measurements are of bulk crystals, and some at room temperature. They don't include the lattices of SnS, SnSe, GeS or GeSe, on which the methods differ far more.", "Polarisations and barriers weren't checked against measurements. In an early sample of these monolayers, r²SCAN+rVV10's barriers differ from the RPA's by 4.6% (4 cases, mostly above, and 8% at worst). A barrier depends steeply on the lattice. Repeats with other shakes and four times the search found no lower form, and moved the relaxed barriers by up to 0.2 meV a cell in SnS, GeSe and In₂Se₃, and 2.5 meV (0.9%) in CuInP₂S₆.", "In an early sample, Quantum ESPRESSO differs from VASP by 0.1% (2 cases, mostly below, and 0.8% at worst) in the polarisation, and 3.0% (2 cases, and 47% at worst) in the barrier. Each such percentage is the sum of the differences' sizes over the sum of the values'. A later case can differ by more than the sample's worst.", "Band edges and gaps weren't checked against measurements. These methods' gaps, HSE06's included, are usually under a free layer's quasiparticle gap."], "doubts": ["Some of these results are doubtful; see the notes after them."], "verdict": {"r²SCAN+rVV10": "The polar form is a local minimum.", "r²SCAN": "The polar form is a local minimum.", "PBEsol": "The polar form is a local minimum.", "LDA": "The polar form is a local minimum.", "methods_agree_on_whether_it_has_a_stable_polar_form": "yes"}, "form_relaxed_from_a_polar_start": {"r²SCAN+rVV10": {"lattice_A": [4.164], "thickness_A": 6.69, "polar_shift_A": 0.321}, "r²SCAN": {"lattice_A": [4.185], "thickness_A": 6.68, "polar_shift_A": 0.319}, "PBEsol": {"lattice_A": [4.149], "thickness_A": 6.69, "polar_shift_A": 0.342}, "LDA": {"lattice_A": [4.114], "thickness_A": 6.65, "polar_shift_A": 0.343}, "r²SCAN+rVV10_bonds_A": ["Al: 1 Se at 2.31, 3 Te at 2.69", "In: 3 Te at 2.84, 3 Se at 2.93"], "polarisation_pC_per_m": {"r²SCAN+rVV10": -10.14, "r²SCAN": -9.8, "PBEsol": -9.37, "LDA": -9.59, "HSE06": -10.14}, "potential's_step_V": {"r²SCAN+rVV10": -1.145, "r²SCAN": -1.107, "PBEsol": -1.058, "LDA": -1.083, "HSE06": -1.145}, "gap_eV": {"r²SCAN+rVV10": 1.035, "r²SCAN": 1.101, "PBEsol": 0.73, "PBEsol with spin–orbit coupling": 0.444, "LDA": 0.664, "HSE06": 1.372}, "valence_and_conduction_edges_against_the_vacuum_above_eV": {"r²SCAN+rVV10": [-5.627, -4.592], "r²SCAN": [-5.661, -4.56], "PBEsol": [-5.342, -4.612], "PBEsol with spin–orbit coupling": [-5.04, -4.596], "LDA": [-5.476, -4.812], "HSE06": [-5.807, -4.435]}, "their_places": {"r²SCAN+rVV10": ["Γ", "M"], "PBEsol with spin–orbit coupling": ["Γ", "0.95 of the way from Γ to M"], "HSE06": ["Γ", "M"]}}, "reversed_form_on_the_same_lattice": {"energy_meV_per_cell": {"r²SCAN+rVV10": 298.0, "r²SCAN": 305.1, "PBEsol": 115.1, "LDA": 116.2, "HSE06": 219.8}, "potential's_step_V": {"r²SCAN+rVV10": 1.321, "r²SCAN": 1.302, "PBEsol": 1.227, "LDA": 1.26, "HSE06": 1.356}, "r²SCAN+rVV10_bonds_A": ["Al: 3 Te at 2.75, 3 Se at 2.82", "In: 1 Se at 2.53, 3 Te at 2.80"], "gap_eV": {"r²SCAN+rVV10": 1.564, "r²SCAN": 1.619, "PBEsol": 1.194, "PBEsol with spin–orbit coupling": 0.953, "LDA": 1.145, "HSE06": 1.923}, "valence_and_conduction_edges_against_the_vacuum_above_eV": {"r²SCAN+rVV10": [-4.969, -3.406], "r²SCAN": [-5.012, -3.392], "PBEsol": [-4.749, -3.556], "PBEsol with spin–orbit coupling": [-4.509, -3.556], "LDA": [-4.869, -3.725], "HSE06": [-5.138, -3.214]}, "their_places": {"r²SCAN+rVV10": ["0.14 of the way from Γ to M", "M"], "PBEsol with spin–orbit coupling": ["Γ", "M"], "HSE06": ["0.14 of the way from Γ to M", "M"]}}, "other_forms'_energies_on_that_lattice_meV_per_cell": {"with sixfold metals and the middle anion centred (AbCaB)": {"r²SCAN+rVV10": 671.08, "r²SCAN": 741.69, "PBEsol": 460.28, "LDA": 435.09, "HSE06": 709.18}, "polar, but stacked as AbBaC": {"r²SCAN+rVV10": 10.37, "r²SCAN": 9.9, "PBEsol": 13.13, "LDA": 14.15}}, "other_forms'_energies_on_their_own_lattices_meV_per_cell": {"with sixfold metals and the middle anion centred (AbCaB)": {"r²SCAN+rVV10": 531.07, "r²SCAN": 609.49, "PBEsol": 289.08, "LDA": 256.07}, "polar, but stacked as AbBaC": {"r²SCAN+rVV10": 10.35, "r²SCAN": 9.88, "PBEsol": 13.07, "LDA": 14.1}, "with the polarity reversed": {"r²SCAN+rVV10": 277.17, "r²SCAN": 285.21, "PBEsol": 93.82, "LDA": 95.46}}, "reversal_with_the_lattice_held": {"barrier_meV_per_cell": {"r²SCAN+rVV10": 346.12, "r²SCAN": 340.56, "PBEsol": 222.43, "LDA": 231.07, "HSE06": 264.58}, "barrier_back_from_the_reversed_form_meV_per_cell": {"r²SCAN+rVV10": 48.11, "r²SCAN": 35.45, "PBEsol": 107.36, "LDA": 114.9}, "methods_agree_that_the_top_is_above_the_polar_form": "yes", "route": {"r²SCAN+rVV10": "Relaxed along its whole length. On part of it both metals are fourfold.", "r²SCAN": "Relaxed along its whole length. On part of it both metals are fourfold.", "PBEsol": "Relaxed along its whole length.", "LDA": "Relaxed along its whole length. On part of it both metals are sixfold."}, "r²SCAN+rVV10_path": {"distance_over_all_atoms_A": [0.0, 0.36, 0.7, 1.05, 1.4, 1.74, 2.1, 2.42, 2.78, 3.13, 3.42, 3.88, 4.24, 4.61], "energy_meV_per_cell": [0.0, 8.9, 32.3, 66.8, 107.6, 151.3, 198.3, 240.9, 288.7, 331.1, 346.1, 328.5, 306.8, 298.0], "polar_shift_A": [0.32, 0.31, 0.28, 0.22, 0.15, 0.07, -0.02, -0.11, -0.21, -0.31, -0.38, -0.47, -0.52, -0.53], "potential's_step_V": [-1.15, -1.12, -1.02, -0.86, -0.66, -0.45, -0.23, -0.04, 0.21, 0.52, 0.83, 1.16, 1.29, 1.32], "bonds_at_the_top_A": ["Al: 1 Se at 2.47, 1 Te at 2.72, 1 Te at 2.73, 1 Te at 2.74, 1 Se at 3.16, 1 Se at 3.27", "In: 1 Se at 2.52, 1 Te at 2.79, 1 Te at 2.81, 1 Te at 2.82"], "largest_force_left_at_the_top_eV_per_A": 0.015}}, "other_forms_in_larger_cells": {"search": "The learned potential PET-MAD relaxed 96 shaken starts in cells of 1×1, 2×1, 1×2, 3×1 and 2×2, on the polar form's lattice. r²SCAN+rVV10 then roughly relaxed its lowest other forms, which can lead back to one that is listed above.", "r²SCAN+rVV10": [{"cell": "1×1", "energy_over_the_polar_form_meV_per_cell": 10.0, "space_group_within_0.1_A": "P3m1", "size_of_its_step_V": 1.13, "thickness_A": 6.7}]}, "r²SCAN+rVV10_structure_relaxed_from_a_polar_start": {"cell_A": [[3.6063, -2.0821, 0.0], [3.6063, 2.0821, 0.0], [0.0, 0.0, 21.0]], "fractional_positions": {"Te": "0.0000 0.0000 0.3407; 0.0000 0.0000 0.6593", "Al": "0.3333 0.3333 0.3978", "Se": "0.3333 0.3333 0.5077", "In": "0.6667 0.6667 0.5871"}}, "notes_on_the_results": {"doubts": ["In PBEsol and LDA the gap closes with no polar shift or at the top, so those energies depend more on the k-mesh."]}, "run_times": ["r²SCAN+rVV10 relaxation in VASP, 9 runs (5 atoms): 116 to 550 s each on 8 vCPUs (AMD EPYC, Intel Xeon).", "r²SCAN+rVV10 single point and bands in VASP, 2 runs (5 atoms): 96 to 119 s each on 16 vCPUs (AMD EPYC).", "r²SCAN+rVV10 relaxation in VASP, 13 runs (5 atoms): 118 to 1,845 s each on 16 vCPUs (AMD EPYC, Intel Xeon).", "r²SCAN+rVV10 elastic band in VASP (5 atoms): 1,873 s on 32 vCPUs (AMD EPYC).", "r²SCAN relaxation in VASP, 8 runs (5 atoms): 76 to 573 s each on 8 vCPUs (AMD EPYC, Intel Xeon).", "r²SCAN single point and bands in VASP, 2 runs (5 atoms): 78 to 92 s each on 16 vCPUs (AMD EPYC).", "r²SCAN relaxation in VASP, 11 runs (5 atoms): 417 to 1,823 s each on 16 vCPUs (AMD EPYC, Intel Xeon).", "r²SCAN elastic band in VASP (5 atoms): 1,933 s on 32 vCPUs (AMD EPYC).", "PBEsol relaxation in VASP, 18 runs (5 atoms): 84 to 1,769 s each on 8 vCPUs (AMD EPYC, Intel Xeon).", "PBEsol single point and bands in VASP, 2 runs (5 atoms): 71 to 126 s each on 8 vCPUs (AMD EPYC).", "PBEsol single point and bands with spin–orbit coupling in VASP, 2 runs (5 atoms): 136 to 227 s each on 16 vCPUs (AMD EPYC, Intel Xeon).", "PBEsol elastic band in VASP (5 atoms): 1,580 s on 32 vCPUs (AMD EPYC).", "PBEsol single points in VASP, 8 runs (5 atoms): 47 to 165 s each on 8 vCPUs (AMD EPYC, Intel Xeon).", "PBEsol single points in VASP, 20 runs (5 atoms): 58 to 396 s each on 16 vCPUs (AMD EPYC, Intel Xeon).", "LDA relaxation in VASP, 19 runs (5 atoms): 32 to 1,833 s each on 8 vCPUs (AMD EPYC, Intel Xeon).", "LDA single point and bands in VASP, 2 runs (5 atoms): 62 to 86 s each on 8 vCPUs (AMD EPYC).", "LDA elastic band in VASP (5 atoms): 845 s on 32 vCPUs (AMD EPYC).", "LDA single points in VASP, 8 runs (5 atoms): 40 to 160 s each on 8 vCPUs (AMD EPYC, Intel Xeon).", "LDA single points in VASP, 20 runs (5 atoms): 76 to 268 s each on 16 vCPUs (AMD EPYC, Intel Xeon).", "HSE06 single point in VASP, 4 runs (5 atoms): 110 to 344 s each on 32 vCPUs (AMD EPYC).", "r²SCAN+rVV10 single points with spin in VASP (5 atoms): 609 s on 16 vCPUs (AMD EPYC).", "r²SCAN+rVV10 single points with spin in VASP (5 atoms): 389 s on 8 vCPUs (AMD EPYC).", "a search for other forms with the learned potential PET-MAD (20 atoms): 120 s on 16 vCPUs (AMD EPYC).", "r²SCAN+rVV10 single points in VASP (5 atoms): 40 s on 8 vCPUs (AMD EPYC)."]}